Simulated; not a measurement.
{"formula": "C12H18O4", "space_group": "P-1", "property": "band gap", "method": {"name": "HSE06, without phonons or spin–orbit coupling, but for the values that name the coupling", "program": "dft", "known_error": "In our tests on crystals of molecules or rare-gas atoms, HSE06's gap was 2 to 4.6 eV narrower than our G₀W₀'s and 3.8 narrower than one measured band gap, though 0.3 above one edge of absorption."}, "notes": ["HSE06's band edges were sought on its k-mesh, at points where the ground state's bands lie at or near their edges, and where its own levels pointed to a narrower gap. So a place that symmetry doesn't fix is usually taken from those bands, and is only rough.", "Coordinates of k are in the reciprocal axes of the conventional cell."], "structure": {"cell": {"a": 6.586, "b": 9.582, "c": 9.763, "alpha": 101.14, "beta": 98.82, "gamma": 109.59}, "sites": [["C", "2i", 0.0381, 0.3817, 0.1655], ["C", "2i", 0.0325, 0.078, 0.3511], ["C", "2i", 0.0141, 0.7513, 0.9678], ["C", "2i", 0.0791, 0.1585, 0.233], ["C", "2i", 0.1166, 0.877, 0.8944], ["C", "2i", 0.181, 0.3393, 0.2798], ["C", "2i", 0.1991, 0.4142, 0.4358], ["C", "2i", 0.1959, 0.65, 0.8028], ["C", "2i", 0.3017, 0.8269, 0.8478], ["C", "2i", 0.3246, 0.5802, 0.8888], ["C", "2i", 0.4041, 0.8964, 0.7378], ["C", "2i", 0.4338, 0.8678, 0.317], ["H", "2i", 0.0714, 0.8842, 0.5857], ["H", "2i", 0.0491, 0.0462, 0.6942], ["H", "2i", 0.0412, 0.3758, 0.4668], ["H", "2i", 0.1176, 0.4979, 0.1551], ["H", "2i", 0.1352, 0.2427, 0.0002], ["H", "2i", 0.13, 0.7499, 0.0596], ["H", "2i", 0.1983, 0.1201, 0.1861], ["H", "2i", 0.1883, 0.1009, 0.4256], ["H", "2i", 0.1811, 0.9953, 0.9599], ["H", "2i", 0.1838, 0.6018, 0.6898], ["H", "2i", 0.2595, 0.5392, 0.4563], ["H", "2i", 0.3493, 0.3772, 0.2624], ["H", "2i", 0.3165, 0.387, 0.5073], ["H", "2i", 0.2781, 0.8781, 0.3314], ["H", "2i", 0.383, 0.4011, 0.8932], ["H", "2i", 0.4354, 0.8631, 0.9445], ["H", "2i", 0.4077, 0.7489, 0.2697], ["H", "2i", 0.4476, 0.0882, 0.5796], ["O", "2i", 0.2866, 0.4357, 0.8283], ["O", "2i", 0.4203, 0.827, 0.6248], ["O", "2i", 0.4806, 0.0497, 0.7831], ["O", "2i", 0.4535, 0.6513, 1.0066]], "relaxed_in": "r²SCAN+rVV10", "starting_structure": "a measured one from the Crystallography Open Database"}, "values": {"band_gap_eV": 6.5, "gap_type": "indirect, but nearly direct", "valence_top_at": "near k = (0.1, −0.15, 0.33)", "conduction_bottom_at": "near k = (0.18, 0, −0.29)", "least_direct_gap_eV": 6.51, "least_direct_gap_at": "near k = (0.1, −0.05, 0.15)", "band_gap_with_spin_orbit_eV": 6.5}, "ground_state": {"method": "r²SCAN+rVV10", "program": "dft", "energy_above_hull_meV_per_atom": 130, "band_gap_eV": 5.2, "magnetic_order": "none"}, "notes_on_the_results": {"notes": ["At their nearest, the two edges' k-points lie 0.28 Å⁻¹ apart.", "Spin–orbit coupling doesn't change the gap in r²SCAN on this structure, and so is taken not to change HSE06's.", "The remaining notes are on the crystal's structure and ground state.", "Its volume ends 8% smaller and its cell's c ends 6% shorter than in the measured structure from which it began. The calculation leaves out thermal and zero-point expansion."]}, "run_times": {"this_property": ["HSE06 single point with band energies (68 atoms, 12 k-points, bands at 9 k-points): 41 s on 16 vCPUs (Intel Xeon).", "r²SCAN single point, 2 runs (68 atoms): 11 s (24 k-points) and 25 s (72 k-points) on 16 vCPUs (Intel Xeon).", "r²SCAN single point with band energies, 2 runs (68 atoms, 24 k-points): 18 s (bands at 31 k-points) and 48 s (bands at 86 k-points) on 16 vCPUs (Intel Xeon).", "r²SCAN+SOC single point with band energies (68 atoms, 24 k-points, with a search for the band edges over many further k-points): 45 s on 16 vCPUs (Intel Xeon).", "Together these used 50 vCPU-minutes.", "Of these, the runs added for a study of the band edges with spin–orbit coupling (methods run: r²SCAN, r²SCAN+SOC) used 39 vCPU-minutes.", "A calculation may also rest on runs that weren't added for it."]}}